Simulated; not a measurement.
{"formula": "Ag3P11", "space_group": "Cm", "property": "surface energy and band edges", "of": {"face": "(1 1 -1)", "terminations": ["AgP, with P at 0.10 Å beneath it as cut", "Ag, with P at 0.45 Å beneath it as cut"]}, "method": {"name": "r²SCAN on a slab", "program": "dft"}, "notes": ["The cut breaks 6.9 Ag–P (2.50 to 2.61 Å) and 1.7 P–P (2.25 Å) bonds per nm², for the two new faces together.", "The slab's two sides differ, so its energy and stress are their means, and any pair of numbers is in the order of the terminations.", "The slab is bare and stoichiometric. A learned potential (PET-OMat) chose its cut."], "caution": "Some of these results are doubtful; see the notes after them.", "structure": {"cell": {"a": 13.049, "b": 7.587, "c": 6.637, "beta": 118.92}, "sites": [["Ag", "2a", 0, 0, 0], ["Ag", "2a", 0.2921, 0, 0.0269], ["Ag", "2a", 0.589, 0, 0.7982], ["P", "2a", 0.0832, 0, 0.7245], ["P", "2a", 0.4917, 0, 0.0485], ["P", "2a", 0.8104, 0, 0.0399], ["P", "4b", 0.0209, 0.2443, 0.5272], ["P", "4b", 0.0802, 0.2713, 0.2622], ["P", "4b", 0.2627, 0.3507, 0.498], ["P", "4b", 0.3333, 0.2775, 0.2676]], "relaxed_in": "r²SCAN", "starting_structure": "a measured one from the Crystallography Open Database", "slab": {"atoms": 70, "thickness_A": 25.0, "surface_cell": {"a": 7.55, "b": 7.69, "gamma": 82.8}}}, "values": {"mean_surface_energy_J_per_m2": null, "ionisation_energy_eV": null, "electron_affinity_eV": null}, "ground_state": {"method": "r²SCAN", "program": "dft", "energy_above_hull_meV_per_atom": 0, "magnetic_order": "none"}, "notes_on_the_results": {"notes": ["As cut, the slab has an electric field inside, from a polar cut or from charge that passes between its sides, and it wasn't relaxed. Another termination of this face needn't have one. Such a field tilts a slab's levels, and makes its energy depend on its thickness. So its figures are unreliable, and none is given as a value.", "The remaining notes are on the crystal's structure and ground state.", "At its size, the gap in r²SCAN is typically 20 to 40% too narrow, by our tests, and can be under half the real one."], "on_the_method": {"known_error": "None applies, since it gives no value."}}, "run_times": {"this_property": ["The learned potential PET-OMat, first guess at the structure, which DFT may not use (14 atoms): 11 s on 4 vCPUs (AMD EPYC).", "The learned potential PET-OMat, screening and relaxations of candidate slabs, 4 runs (at most 128 atoms): from 66 s (1 face) to 8.0 min (13 faces) on 16 vCPUs, summing to 12 min.", "r²SCAN single point, 33 runs: from 13 s (28 atoms, 12 k-points, cell with vacuum) to 10 min (140 atoms, 32 k-points, cell with vacuum) on 16 vCPUs, summing to 79 min.", "r²SCAN single point, 6 runs: from 19 s (14 atoms, 96 k-points) to 37 s (28 atoms, 9 k-points, cell with vacuum) on 4 vCPUs (AMD EPYC), summing to 3.0 min.", "r²SCAN relaxation in a fixed cell, 11 runs (cell with vacuum): from 26 s (28 atoms, 9 k-points, 7 steps) to 12 min (140 atoms, 15 k-points, 7 steps) on 16 vCPUs (AMD EPYC), summing to 25 min.", "HSE06 single point with band energies (14 atoms, 48 k-points, bands at 2 k-points): 40 s on 16 vCPUs (AMD EPYC).", "r²SCAN single point with band energies, 2 runs (14 atoms, bands at 1 k-point): 8 s (48 k-points) and 16 s (75 k-points) on 4 vCPUs (AMD EPYC).", "r²SCAN single point with band energies (42 atoms, 16 k-points, bands at 13 k-points, cell with vacuum): 39 s on 16 vCPUs (AMD EPYC).", "HSE06 single point (84 atoms, 6 k-points, cell with vacuum): 85 min on 32 vCPUs (AMD EPYC).", "HSE06 single point, 3 runs (28 atoms, cell with vacuum): from 4.7 min (9 k-points) to 13 min (12 k-points) on 16 vCPUs (AMD EPYC), summing to 24 min.", "Together these used 83 vCPU-hours.", "These runs were for 8 cuts of its faces together."]}}